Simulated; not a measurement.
{"formula": "SrBi2O4", "space_group": "C2/m", "property": "barrier to an ion's migration", "of": {"ion": "Sr", "charge": 2, "mechanism": "vacancy", "path": "the easiest"}, "method": {"name": "HSE06 in a supercell, on paths from nudged elastic bands in the learned potential PET-MAD", "program": "The DFT code, with UPET 0.3.1 and ASE 3.30 for the paths", "known_error": "In our tests on 21 barriers of charged defects in insulators, nearly all of them vacancies, HSE06 missed the measured one by 0.16 eV on average and was too low in 17, where r²SCAN missed by 0.13 eV."}, "notes": ["The barrier is the least energy, above the lowest form of one isolated vacancy, at which the hops that were found join into an endless path. The energy to make the vacancy, its binding to other defects, and zero-point motion are left out.", "The potential's own values and the size corrections come from structures that the learned potential PET-MAD relaxed and DFT didn't. The potential was trained on r²SCAN, and has no notion of charge.", "Each energy has its own size correction, for the strain between the defect and its periodic copies, which the potential finds in a cell of 252 atoms. By a sum over point charges, the charge's interaction with its copies makes the barrier too high by about 0.5 eV divided by the static permittivity, which wasn't calculated.", "HSE06 samples the supercell's whole zone with one special k-point.", "Fixed settings of the search for hops, unless a run says otherwise: BFGS relaxes the defect's forms to 0.015 eV/Å or for 150 steps, whichever comes first. A band starts with 5 to 9 images between its ends, and has springs of 1 eV/Å² and the improved tangent. FIRE moves it to 0.3 eV/Å or for 25 steps, and then, with its top image climbing and looser limits for the others, to 0.04 eV/Å or for 80 steps. A band that passes a resting place is split there. A top image that hasn't settled is then moved on its own, by BFGS. A hop is given up if its ends relax to other places, if over 0.12 eV/Å is left on its top image, or if an atom jumps over 2.2 Å between images. In a larger cell BFGS relaxes each form and saddle to 0.01 eV/Å or for 110 steps, with a saddle kept from moving along its band. Any band still running 120 minutes into the search is stopped, and so is any relaxation at 180 minutes.", "Fixed settings of DFT's correction of a hop: it takes up to 10 quasi-Newton steps, which start from the potential's force constants and move no atom over 0.2 Å. They end once the next is predicted to change the energy by under 0.02 eV, or 0.06 after the last that is allowed, and that change is added. A saddle whose first forces reach 0.15 eV/Å (rms) is also tested by a step off it, if any step is left. HSE06 takes its own such steps after the semilocal functional's, from that one's geometry and force constants wherever it has settled the cell.", "The values leave out spin–orbit coupling.", "The remaining notes are on the crystal's structure and ground state.", "Without spin–orbit coupling, a wide gap in r²SCAN+rVV10 of an oxide of Bi is typically within about 10% of the measured edge of absorption.", "With spin–orbit coupling a gap in r²SCAN+rVV10 is usually too narrow, so it needn't be nearer the real one than the gap without."], "caution": "Some of these results are doubtful; see the notes after them.", "values": {"barrier_eV": 0.73, "path_crosses_the_crystal": "along b", "hops_calculated_in_DFT": [{"between": "two Sr sites", "length_Å": 3.61, "saddle_above_the_lowest_form_eV": 0.73}, {"between": "two Sr sites", "length_Å": 3.87, "saddle_above_the_lowest_form_eV": 1.15}], "neighbours_of_the_moving_ion": {"at_the_limiting_saddle": "4 O at 2.37 to 2.48 Å", "nearest_other_atom_there": "O at 3.56 Å", "nearest_O_there_had_they_not_moved": "1.85 to 2.56 Å", "nearest_O_when_it_is_on_its_lattice_site": "7 at 2.49 to 2.78 Å"}, "size_correction_in_the_barrier_eV": -0.17, "by_the_learned_potential_alone": {"barrier_eV": 0.82, "energies_along_the_limiting_hop_without_size_correction_eV": [0.0, 0.15, 0.61, 0.99, 0.63, 0.16, 0.0], "limiting_hop_bows_by_Å": 0.1}}, "structure": {"cell": {"a": 19.22, "b": 4.328, "c": 5.991, "beta": 93.55}, "sites": [["Sr", "4i", 0.2349, 0, 0.2605], ["Bi", "4i", 0.101, 0, 0.8121], ["Bi", "4i", 0.4248, 0, 0.7258], ["O", "4i", 0.0914, 0, 0.1713], ["O", "4i", 0.2056, 0, 0.8501], ["O", "4i", 0.3267, 0, 0.5764], ["O", "4i", 0.4057, 0, 0.0739]], "relaxed_in": "r²SCAN+rVV10", "starting_structure": "a calculated one from the Materials Project"}, "ground_state": {"method": "r²SCAN+rVV10", "program": "dft", "energy_above_hull_meV_per_atom": 0, "magnetic_order": "none"}, "notes_on_the_results": {"notes": ["The supercell has 84 atoms and repeats every 12.0 Å, with the crystal's lattice held. The vacancy is made by removing Sr²⁺, against a uniform background charge, so no polaron goes with it. The lattice is r²SCAN+rVV10's, and HSE06's own could give another barrier. Nothing is added to HSE06 for the dispersion forces that the ground state's method has. The potential has no notion of charge, so its own energies may be those of another charge.", "For comparison, r²SCAN+rVV10 by the DFT code puts the limiting saddle 0.83 eV above the same form of the vacancy, with the same correction for the cell's size, where HSE06 has 0.73.", "On the vacancy as r²SCAN+rVV10 had relaxed it, HSE06 found forces of 0.34 eV/Å (rms), and took 1 step, which moved atoms by up to 0.12 Å. On the saddle as r²SCAN+rVV10 had relaxed it, HSE06 found forces of 0.34 eV/Å (rms), and took 1 step, which moved atoms by up to 0.12 Å.", "To the potential this lattice is squeezed, with a mean pressure of 1.3 GPa, which can shift its own values.", "In the supercell the potential has 0.99 eV for the saddle that limits its own easiest path, and on the same structures, with no atom moved, a second potential, PET-OMat, has 0.83 eV.", "The search follows a limited number of forms and hops, and can miss a lower path. Of 3 candidate hops, 2 were followed to a saddle."]}, "run_times": {"this_property": ["HSE06 single point, 9 runs: from 9 s (14 atoms, 15 k-points) to 1.8 min (83 atoms, 1 k-point, charged cell) on 16 vCPUs (AMD EPYC), summing to 13 min.", "r²SCAN+rVV10 single point (14 atoms, 15 k-points): 5 s on 4 vCPUs (AMD EPYC).", "r²SCAN+rVV10 single point, 7 runs (83 atoms, 1 k-point, charged cell): 10 to 14 s each on 16 vCPUs (AMD EPYC), summing to 84 s.", "The learned potential PET-MAD, relaxations and nudged elastic bands for a vacancy's hops (83 atoms, at least 2 paths, minima and saddles relaxed again with 251 atoms): 4.6 min on 16 vCPUs (AMD EPYC).", "The learned potential PET-MAD, finite-difference Hessian to precondition DFT's steps, 3 runs (83 atoms): 65 to 69 s each on 4 vCPUs (AMD EPYC), summing to 3.4 min.", "Together these used 5.2 vCPU-hours."]}}